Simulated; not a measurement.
{"formula": "Pr3Ni6Si2", "space_group": "Im-3m", "property": "orbital make-up of the electronic states", "method": {"name": "r²SCAN, with Löwdin's projections of the states", "program": "our DFT code", "known_error": "In our tests on 61 crystals, our DFT code and VASP agreed within 0.05 eV on a centre and 1 point on a share nine times in ten, but another choice of orbitals often changes a share by 10 to 60% of itself, and typically moves a centre by 0.1 eV, or by 0.3 for an early metal's d and 0.7 for a metal's p."}, "notes": ["Our DFT code projects the states on free atoms' orbitals, made orthogonal by Löwdin's method, and our own script averages over energy, so counts and shares are approximate.", "A shell's centre is the mean energy of the middle 80% of its filled states, over all its element's atoms, and its marks are the means around their 10% and 90% points. Its count includes its share of the bonds, so a formally empty shell has one too.", "Energies are from the Fermi level, and states are counted down to −12 eV, or −17 for Pr 5d and Si 3p. A shell may have gaps between its marks, so its centre is a mean and needn't be a level. Weight in a distant band can pull a mark far out, and the centre too.", "Densities of states are of both spins, and are converged to about 5%, except beside narrow peaks and in dips. Those at the Fermi level are averaged over about 0.1 eV, so beside a steep edge they take in its tail.", "The rest of the states lies in shells that aren't named, such as most elements' outer s, or in no orbital, as between the atoms. Most metals' empty p shells aren't projected on, so their neighbours' counts and shares take in part of that weight.", "The d shell of Pr is wide enough to take in part of the neighbours' states, so its weight in the filled states and at the Fermi level can be too high.", "The remaining notes are on the crystal's structure and ground state.", "Pr is calculated as trivalent, with its 4f electrons held in the core, so their moment and levels are left out. Its PAW file is pslibrary's, regenerated with an added f projector that was set by agreement with VASP."], "structure": {"cell": {"a": 8.94}, "sites": [["Pr", "12e", 0.2868, 0, 0], ["Ni", "24h", 0, 0.3289, 0.3289], ["Si", "8c", 0.25, 0.25, 0.25]], "relaxed_in": "r²SCAN", "starting_structure": "a calculated one from the Materials Project"}, "values": {"filled_shells": {"Pr 5d": {"electrons_per_atom": 2.5, "centre_eV": -2.5, "lower_mark_eV": -5.9, "upper_mark_eV": -0.4}, "Ni 3d": {"electrons_per_atom": 8.9, "centre_eV": -2.01, "lower_mark_eV": -3.4, "upper_mark_eV": -1.0}, "Si 3p": {"electrons_per_atom": 3.1, "centre_eV": -3.41, "lower_mark_eV": -5.4, "upper_mark_eV": -0.5}}, "states_at_the_fermi_level_per_eV_per_atom": 0.42, "mean_states_per_eV_per_atom_in_ranges_from_the_fermi_level": {"−1.5 to 0 eV": 1.32, "−0.3 to 0 eV": 0.59, "0 to 0.3 eV": 1.03, "0 to 1.5 eV": 0.54}, "shares_at_the_fermi_level_percent": {"Ni 3d": 59, "Pr 5d": 19, "Si 3p": 16, "the rest": 7}, "states_at_the_fermi_level_per_eV_per_atom_of_its_element": {"Pr 5d": 0.29, "Ni 3d": 0.45, "Si 3p": 0.37}}, "ground_state": {"method": "r²SCAN", "program": "our DFT code", "energy_above_hull_meV_per_atom": 55, "magnetic_order_without_4f_moments": "none"}, "notes_on_the_results": {"notes": ["Within 1.5 eV of the Fermi level the density of states, per eV and atom and averaged over about 0.1 eV, is highest (3.20) at −1.40 eV. It stays above half of that from −2.18 to −1.02 eV, which reaches beyond those 1.5 eV. Within 1.5 eV of the Fermi level it is lowest (0.18) at +0.95 eV."]}, "run_times": {"this_property": ["Our DFT code, r²SCAN single point with density of states (22 atoms, 6×6×6 k-mesh, 11×11×11 k-mesh for the density of states): 36 s on 16 vCPUs (AMD EPYC)."]}}